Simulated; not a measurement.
{"formula": "La2SnS5", "space_group": "Pbam", "property": "point defect", "of": {"defect": "Mg on La's site"}, "method": {"name": "HSE06 supercell at one k-point, with the atoms held where r²SCAN left them after a search in PBEsol, and corrected for its size", "program": "VASP 6.6.1, with our DFT code for the band gap and the permittivities, and pydefect 0.10.1 for the correction", "known_error": "Only two deep acceptors' levels were checked, which were 0.06 and 0.13 eV deeper than measured."}, "notes": ["VASP then ran HSE06 on three of the defect's structures and on the perfect cell, with the atoms held. Those are the states that were stable in r²SCAN or might become so, and the hybrid hasn't tested any other charge. The valence-band top is the perfect cell's highest level, moved by r²SCAN's step from its k-point to the true top, and the gap of 0.6 eV is HSE06's by our DFT code. These values leave out spin–orbit coupling, which hardly changes the ground state's gap.", "Only the nearest neighbours are listed, so longer bonds may be left out.", "A shallow level's depth isn't the hybrid's own, since the model takes its mass and permittivity from the study in r²SCAN."], "caution": "Some of these results are doubtful; see the notes after them.", "values": {"host_band_gap_eV": 0.59, "stable_charges": [0, -1], "transition_levels": [{"charges": "0/-1", "above_valence_band_eV": 0.01, "below_conduction_band_eV": 0.58, "kind": "shallow acceptor"}]}, "structure": {"cell": {"a": 7.978, "b": 11.352, "c": 4.024}, "sites": [["La", "4g", 0.0742, 0.3312, 0], ["Sn", "2b", 0, 0, 0.5], ["S", "2d", 0, 0.5, 0.5], ["S", "4g", 0.1867, 0.0697, 0], ["S", "4h", 0.1431, 0.7987, 0.5]], "relaxed_in": "r²SCAN", "starting_structure": "a calculated one from the Materials Project"}, "ground_state": {"method": "r²SCAN", "program": "our DFT code", "energy_above_hull_meV_per_atom": 0, "magnetic_order": "none"}, "notes_on_the_results": {"notes": ["Charges from +1 to −1 were calculated, in a supercell of 64 atoms whose images lie 11.3 Å apart. There, at one mean-value k-point, away from Γ, VASP relaxed eleven defect structures with PBEsol, and then, with r²SCAN, the best at each charge that the defect held. A relaxation stops, often at its first step in the second functional, once it is predicted to gain under 4 meV more in the first or 8 meV in the second, and that gain is counted. One that runs out of steps may have up to 50 meV left. The size correction (after Kumagai and Oba) uses a static permittivity of 22 to 27 by axis, from our DFT code's perturbation theory with r²SCAN. That functional gives this crystal a direct gap of only 0.31 eV, so the permittivity is a rough one, from a coarse k-mesh that avoids the points of high symmetry.", "As the Fermi level rises through the gap, the defect's charge goes from 0 to −1. (0/−1) is shallow: no deeper state of its hole was found, and a hydrogen-like model with a calculated band mass of 0.64 free-electron masses binds it by roughly 0.015 eV. No positive state was found to be stable in the gap (though the crossing (+1/−1) lies only 0.15 eV inside the valence band).", "Counting from the valence-band top, the study from r²SCAN's energies, in the same gap, has (0/−1) shallow, about 0.015 eV from the valence-band top by a hydrogen-like model.", "At a charge of −1, it has 5 S at 2.47 to 2.66 Å, where La had 9 S at 2.84 to 3.31 Å (of which 4 S are now 3.84 to 4.02 Å away), and lies 1.0 Å off the site.", "In HSE06 some of the charge is in a band at a charge of 0, so that state is left out.", "These further numbers aren't settled. A state at a charge of 0 isn't counted, since some of the charge is in a band. If it is counted, then by HSE06's own states, at +1, 0 and −1, (0/−1) lies 0.11 eV above the valence-band top. The energy of so spread a hole depends on the cell. At its one k-point, the perfect crystal's highest filled level lies 0.06 eV below the valence-band top, and the hole gains up to 0.09 eV by exchange with itself.", "The remaining notes are on the crystal's structure and ground state.", "In r²SCAN, a gap as narrow as this crystal's is often half the real one, or less."]}, "run_times": {"this_property": ["Our DFT code, r²SCAN single point (16 atoms, 24 k-points): 13 s on 4 vCPUs (AMD EPYC).", "Our DFT code, HSE06 single point with band energies, 2 runs (16 atoms, 48 k-points): 2.0 min (bands at 1 k-point) and 2.6 min (bands at 4 k-points) on 32 vCPUs (AMD EPYC).", "Our DFT code, r²SCAN single point with band energies (16 atoms, 72 k-points, bands at 4 k-points): 24 s on 4 vCPUs (AMD EPYC).", "Our DFT code, r²SCAN DFPT permittivity and Born charges with their ground state (16 atoms, 30 k-points): 2.5 min on 16 vCPUs (AMD EPYC).", "Our DFT code, r²SCAN DFPT Γ-point phonons with their ground state (16 atoms, 30 k-points): 21 min on 16 vCPUs (AMD EPYC).", "pydefect, finite-size charge corrections, 11 runs: 2 to 3 s each on 4 vCPUs (AMD EPYC), summing to 26 s.", "Its runs, timed or not, include those on the perfect crystal, and the semilocal search for the defect's structures."]}}